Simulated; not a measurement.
{"formula": "Cs3As2Br6Cl3", "space_group": "P-3m1", "property": "electric field gradients and quadrupole couplings", "method": {"name": "r²SCAN+rVV10", "program": "dft", "known_error": "In our tests on 74 crystals, 83 quadrupole couplings of various elements lay typically 10% from the measured ones, and within 25% four times in five, though small ones can be far off."}, "notes": ["The gradients are for atoms at rest. Vzz is the tensor's principal value of largest size. A coupling is the size of eQVzz/h, for the isotope's tabulated quadrupole moment Q (Stone, IAEA, INDC(NDS)-0833, 2021). A site's number counts its element's sites in the structure's order.", "The remaining notes are on the crystal's structure and ground state.", "The gap of a halide in r²SCAN+rVV10 is typically 25 to 35% too narrow, by our tests."], "structure": {"cell": {"a": 7.512, "c": 9.15}, "sites": [["Cs", "1a", 0, 0, 0], ["Cs", "2d", "1/3", "2/3", 0.3143], ["As", "2d", "1/3", "2/3", 0.8197], ["Br", "6i", 0.1728, 0.8272, 0.6708], ["Cl", "3e", 0.5, 0, 0]], "relaxed_in": "r²SCAN+rVV10", "starting_structure": "a calculated one, made by putting other elements into a structure from the Materials Project or the Crystallography Open Database and relaxing it with the learned potential PET-OMat"}, "values": {"sites": {"Cs1": {"Vzz_1e21_V_per_m2": 0.0}, "Cs2": {"Vzz_1e21_V_per_m2": -0.31, "asymmetry": 0.0, "isotope": "133Cs", "quadrupole_coupling_size_MHz": 0.026, "highest_NQR_line_MHz": 0.006}, "As": {"Vzz_1e21_V_per_m2": -3.41, "asymmetry": 0.0, "isotope": "75As", "quadrupole_coupling_size_MHz": 25.7, "highest_NQR_line_MHz": 12.8}, "Br": {"Vzz_1e21_V_per_m2": 41.7, "asymmetry": 0.01, "isotope": "79Br", "quadrupole_coupling_size_MHz": 312, "highest_NQR_line_MHz": 156}, "Cl": {"Vzz_1e21_V_per_m2": 14.1, "asymmetry": 0.01, "Vzz_axis": "towards a neighbouring As", "isotope": "35Cl", "quadrupole_coupling_size_MHz": 27.8, "highest_NQR_line_MHz": 13.9}}}, "ground_state": {"method": "r²SCAN+rVV10", "program": "dft", "energy_above_hull_meV_per_atom": 2, "magnetic_order": "none"}, "notes_on_the_results": {"notes": ["Among the atoms of Cl, Vzz lies along 3 different directions.", "By Löwdin's projections, Cl's p orbital along the axis of Vzz holds 1.64 electrons, and the two across it 1.89 each on average. These counts move charge from anions to cations, so they compare only between sites with like neighbours, and to about 0.03 electron. In our tests such counts followed large changes of a gradient, but not always those of about 10%.", "At Cs1, Vzz is under 0.005 in size, and is counted as zero."]}, "run_times": {"this_property": ["r²SCAN+rVV10 single point with electric field gradients (14 atoms, 100 k-points): 38 s on 4 vCPUs (Intel Xeon).", "r²SCAN+rVV10 single point (14 atoms, 100 k-points): 45 s on 4 vCPUs (Intel Xeon).", "Together these used 5.5 vCPU-minutes."]}}